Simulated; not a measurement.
{"material": "amorphous GeO₂", "defect": "Hf in place of Ge", "method": "These results are calculated by density functional theory, in the hybrid HSE06 unless a key names another functional. The film is modelled by 6 periodic cells, with no surface, which were chosen from 11 for a low energy and a wide gap. First the learned potential PET-MAD-S 1.6 quenched them from the melt at about 60 K/ps, with springs to keep hot anions from pairing. r²SCAN then aged each by keeping whichever of over 100 local disturbances lowered it, and r²SCAN+rVV10 relaxed it to zero stress. Plain r²SCAN then relaxed its atoms once more. Each site is a random Ge atom of a cell. The film only relaxes about the defect, and isn't melted or annealed with it, so an impurity that was there during growth may be bonded otherwise. Our plane-wave PAW DFT code relaxed each charge at fixed volume and spin, first in r²SCAN (500 eV) from distorted starts and from the neighbouring charges' structures, and then in HSE06 (450 eV) from the best of those, at the k-point (¼, ¼, ¼), with Γ too for the band edges. Spin–orbit coupling and zero-point motion are left out. Charged cells have Kumagai and Oba's correction, and vertical levels that of Gake et al., both in our own code, with the film's dielectric constants from perturbation theory in r²SCAN, at Γ in one to three of its cells.", "known_error": "In our tests, mostly on vacancies, H and main-group guests in oxides and nitrides, a site's thermodynamic level in HSE06 moved by 0.05 eV in VASP at the same structures (root mean square), by 0.2 in a cell four times as large, and by 0.2 with 60% more starts, which moved a mean of six sites by 0.1. Most hardly moved, and a few by 1 eV or more. Those starts moved HSE06's vertical levels by 0.4 eV, and formation energies in both HSE06 and r²SCAN by 0.2, apart from two sites in Si₃N₄. Where we compared them, HSE06's gaps of such cells lay from about 1.5 eV under measured ones (SiO₂ and AlN) to about 1 over (Nb₂O₅), so whether a level near an edge is in a real film's gap isn't settled.", "check_against_measurements": "In HSE06, eleven vertical levels in amorphous oxides were 0.9 eV from measured absorption, photoemission and detrapping energies (root mean square), which misses our bar of 0.6, though an absorption also has the attraction that these leave out. The error in a change was 1.2 eV, against 2.1 for predicting none. HSE06's thermodynamic levels in two silicate glasses failed against redox potentials in melts: under 80% of pairs were in order, and changes were worse than predicting none. A melt compensates each charge and these cells don't, and the errors follow the defect's charge, by about 1 eV for each unit.", "definitions": "A level is the Fermi level at which two relaxed charges are equal in energy, whatever barrier lies between them. A vertical level keeps the atoms of its first charge, and has no attraction between electron and hole. Each method's edges are its own highest filled and lowest empty levels of the same cell with nothing added. They can be tail states, and they and the film's own traps can lie on the miscoordinated atoms that a fast quench leaves. U is the level at which a charge gains an electron less that at which it loses one. It is given only at sites where every carrier is on or beside the defect, and the spin on the Hf changes in both steps with no bond between anions made or broken, so its mean needn't be the difference of the mean levels. A carrier counts as spread if under about half of it lies in a sphere of 15 atoms' volume. So small a cell can't hold a shallow, hydrogen-like state. A state with no unpaired electron is spin-restricted. Each method has its own state of each charge, which is the lowest that it found, except that one with a spread carrier has to be 0.7 eV lower to count, and one with a carrier trapped elsewhere 0.5 eV. Charges that weren't tried can be lower, as the film itself can trap further carriers. A bond is any contact within 0.45 Å of the covalent radii's sum that no third atom bridges at over 80°. Formation energies have the Fermi level at the method's own valence edge, and exchange atoms with hcp Hf and Ge. They leave out what the glass itself gained, where undoing the defect shows a gain. If the Hf held all the change, its formal valence would be the charge plus 4. An atom's spin or share is that in its Voronoi cell.", "charges_tried": ["+1", "0", "−1"], "site": "3 of 6", "place_angstrom": [3.84, 4.47, 5.81], "bonds_of_the_Ge_that_was_there_in_r2scan": "O at 1.73, O at 1.74, O at 1.74, O at 1.76 Å", "the_host_cells_atoms_by_number_of_bonds_in_r2scan": {"Ge": {"4": 36}, "O": {"2": 72}}, "structure_before_relaxing_made_from_the_r2scan_host": {"lattice_angstrom": [[11.871, 0.337, -0.143], [0.337, 11.503, -0.163], [-0.143, -0.163, 11.832]], "positions_angstrom": {"Ge1": [6.49, 5.72, 2.57], "Ge2": [10.63, 5.95, 10.09], "Ge3": [8.64, 4.11, 6.23], "Ge4": [8.66, 0.97, 2.35], "Ge5": [1.53, 6.76, 9.7], "Ge6": [4.38, 7.47, 6.93], "Ge7": [0.75, 2.35, 8.6], "Ge8": [7.07, 1.89, 9.2], "Ge9": [2.0, 2.02, 1.75], "Ge10": [11.28, 3.76, 1.53], "Ge11": [10.43, 9.79, 6.23], "Ge12": [10.94, 9.11, 3.03], "Ge13": [4.74, 0.14, 9.96], "Ge14": [5.95, 2.52, 6.36], "Ge15": [2.96, 2.74, 10.77], "Ge16": [10.2, 1.43, 7.1], "Ge17": [7.87, 9.61, 2.32], "Ge18": [10.35, 2.69, 4.35], "Ge19": [2.46, -0.08, 8.07], "Ge20": [8.98, 5.79, 0.71], "Ge21": [9.36, 3.16, 10.89], "Ge22": [9.09, 7.11, 7.65], "Ge23": [11.99, 11.28, 1.02], "Ge24": [6.32, 7.17, 9.45], "Ge25": [1.17, 9.81, 10.39], "Ge26": [5.7, 9.36, 11.66], "Ge27": [5.48, 4.32, 10.56], "Ge28": [6.53, 2.87, 1.51], "Ge29": [1.08, 4.96, 7.02], "Ge30": [4.41, 2.28, 3.77], "Ge31": [5.75, 7.99, 4.33], "Ge32": [1.73, 9.08, 6.42], "Ge33": [0.99, 6.77, 4.46], "Ge34": [3.48, 6.62, 2.73], "Ge35": [3.2, 8.12, 0.17], "O36": [11.49, 7.48, 3.33], "O37": [11.06, 1.67, 5.58], "O38": [2.1, 1.61, 7.77], "O39": [6.76, 9.13, 3.55], "O40": [5.52, 8.43, 6.01], "O41": [2.46, 7.19, 1.43], "O42": [9.08, 2.77, 7.31], "O43": [4.82, 8.44, 0.72], "O44": [2.28, 10.72, 6.39], "O45": [10.09, 0.27, 1.73], "O46": [4.38, 3.99, 4.21], "O47": [9.88, 4.24, 5.01], "O48": [7.93, 7.46, 8.9], "O49": [0.08, 3.75, 7.76], "O50": [7.67, 6.58, 1.54], "O51": [3.05, 7.05, 10.5], "O52": [8.33, 4.36, -0.11], "O53": [6.54, 6.42, 4.16], "O54": [0.44, 5.8, 10.69], "O55": [4.79, 3.66, 7.03], "O56": [0.74, 8.33, 9.57], "O57": [7.11, 3.57, 5.57], "O58": [8.68, 1.9, 9.9], "O59": [10.59, 2.71, 0.29], "O60": [4.82, 10.84, 11.33], "O61": [4.43, 10.92, 8.32], "O62": [7.86, 1.84, 1.06], "O63": [2.23, 5.81, 3.68], "O64": [4.19, 7.98, 3.56], "O65": [1.06, 0.57, 1.58], "O66": [0.29, 6.03, 5.89], "O67": [5.19, 6.67, 8.23], "O68": [9.32, 8.48, 6.59], "O69": [6.66, 1.46, 7.54], "O70": [6.44, 0.49, 10.02], "O71": [2.78, 1.84, 3.31], "O72": [0.3, 9.51, 2.17], "O73": [10.33, 5.21, 1.71], "O74": [7.35, 9.62, 0.65], "O75": [1.84, 11.0, 9.33], "O76": [2.95, 8.32, 7.47], "O77": [11.46, 2.91, 3.05], "O78": [10.56, 6.72, 8.52], "O79": [6.13, 5.95, 10.69], "O80": [3.72, 4.3, 10.41], "O81": [9.85, 11.31, 6.92], "O82": [3.98, 1.7, 9.82], "O83": [1.92, 5.91, 8.23], "O84": [11.67, 10.81, 11.13], "O85": [1.7, 8.34, 4.85], "O86": [10.59, 10.02, 4.5], "O87": [3.21, 2.17, 0.51], "O88": [3.9, 6.21, 5.83], "O89": [6.46, 3.53, 9.34], "O90": [1.13, 3.53, 1.41], "O91": [9.57, 6.65, 11.31], "O92": [7.99, 11.25, 2.85], "O93": [11.98, 9.39, 6.93], "O94": [5.69, 3.48, 0.15], "O95": [11.3, 1.53, 8.46], "O96": [8.88, 1.99, 3.73], "O97": [5.07, 1.51, 5.2], "O98": [4.82, 5.72, 2.0], "O99": [5.89, 8.75, 10.04], "O100": [9.41, 8.8, 2.23], "O101": [2.19, 4.01, 6.08], "O102": [1.3, 2.78, 10.2], "O103": [5.44, 1.89, 2.43], "O104": [2.25, 9.48, 11.74], "O105": [10.28, 4.25, 9.87], "O106": [7.13, 4.12, 2.59], "O107": [8.41, 5.7, 6.88], "Hf108": [3.84, 4.47, 5.81]}}, "gap_in_hse06_ev": 5.15, "gap_in_r2scan_ev": 3.84, "levels": [{"charges": "+1/0", "above_valence_edge_in_hse06_ev": 0.79, "below_conduction_edge_in_hse06_ev": 4.36, "above_valence_edge_in_r2scan_ev": 0.09, "notes_on_hse06": ["Here the spin changes on the atoms beside the Hf, and hardly on the Hf itself."]}, {"charges": "0/−1", "above_valence_edge_in_hse06_ev": 5.54, "below_conduction_edge_in_hse06_ev": -0.39, "above_valence_edge_in_r2scan_ev": 4.49, "notes_on_hse06": ["Here it lies above the conduction edge, so charge −1 is at best metastable.", "Here a carrier lies mainly on the film's atoms beyond the defect's first neighbours at charge −1, in a trap that the film has anyway or that the defect made."]}], "vertical_levels": [{"from_charge": "+1", "to_charge": "0", "above_valence_edge_in_hse06_ev": 3.1, "below_conduction_edge_in_hse06_ev": 2.05}], "states_in_hse06": [{"charge": "+1", "unpaired_electrons": 1, "carriers": "on or beside the defect", "lowest_of_the_charges_tried_at_fermi_levels": "below 0.79 eV", "formation_energy_in_r2scan_ev": -4.62, "correction_included_in_hse06_ev": 0.45, "bonds_of_the_added_Hf": "O at 1.92, O at 1.95, O at 2.04, O at 2.12, O at 2.29, O at 2.37 Å", "atoms_with_most_spin": [{"atom": "O101", "spin": 0.62, "from_the_added_atom_angstrom": 2.1, "bonds": "Ge at 1.79, Hf at 2.12 Å"}, {"atom": "O55", "spin": 0.34, "from_the_added_atom_angstrom": 2.0, "bonds": "Ge at 1.78, Hf at 2.04 Å"}], "other_minima": [{"uncorrected_energy_over_this_in_hse06_ev": 0.67, "unpaired_electrons": 1}], "unpaired_electrons_tried_in_either_method": [1], "starts": {"HSE06": 3, "r²SCAN": 9}, "largest_force_ev_per_angstrom": 0.03, "relaxed_positions_of_atoms_that_moved_over_0.15_angstrom": {"Ge3": [8.47, 4.16, 6.25], "Ge4": [8.57, 0.81, 2.41], "Ge6": [4.4, 7.81, 6.95], "Ge14": [5.78, 2.31, 6.5], "Ge17": [8.0, 9.38, 2.24], "Ge18": [10.11, 2.64, 4.32], "Ge29": [1.49, 4.94, 6.99], "Ge33": [1.2, 6.79, 4.45], "Ge34": [3.58, 6.8, 2.59], "O36": [11.64, 7.48, 3.4], "O37": [10.99, 1.84, 5.59], "O39": [7.16, 8.6, 3.55], "O40": [5.58, 8.69, 5.96], "O42": [8.94, 2.79, 7.24], "O46": [4.54, 3.88, 4.0], "O47": [9.49, 4.2, 4.86], "O49": [0.41, 3.8, 7.7], "O50": [7.73, 6.51, 1.67], "O53": [6.17, 6.23, 4.29], "O55": [4.62, 3.51, 7.13], "O57": [6.75, 3.76, 5.89], "O63": [2.47, 5.92, 3.62], "O64": [4.32, 8.17, 3.42], "O66": [0.63, 5.8, 5.76], "O67": [5.3, 6.79, 8.04], "O74": [7.42, 9.32, 0.6], "O75": [1.69, 11.02, 9.26], "O76": [2.97, 8.59, 7.55], "O77": [11.16, 2.78, 2.99], "O83": [2.05, 6.07, 8.18], "O88": [3.89, 6.61, 5.81], "O90": [1.1, 3.52, 1.63], "O92": [7.86, 11.03, 2.72], "O95": [11.25, 1.7, 8.44], "O96": [8.7, 1.71, 3.9], "O98": [4.89, 5.84, 1.9], "O100": [9.6, 8.74, 2.13], "O101": [2.82, 4.15, 6.1], "O103": [5.48, 1.72, 2.43], "O104": [2.29, 9.59, 11.62], "Hf108": [4.76, 4.87, 5.62]}}, {"charge": "0", "unpaired_electrons": 0, "lowest_of_the_charges_tried_at_fermi_levels": "above 0.79 eV", "formation_energy_in_r2scan_ev": -4.53, "bonds_of_the_added_Hf": "O at 1.92, O at 1.93, O at 1.94, O at 1.95, O at 2.58 Å", "unpaired_electrons_tried_in_either_method": [0], "starts": {"HSE06": 1, "r²SCAN": 9}, "largest_force_ev_per_angstrom": 0.018, "relaxed_positions_of_atoms_that_moved_over_0.15_angstrom": {"Ge14": [5.96, 2.37, 6.26], "Ge29": [0.92, 5.01, 7.04], "Ge30": [4.54, 2.02, 3.58], "O36": [11.63, 7.48, 3.26], "O39": [7.04, 8.93, 3.65], "O46": [4.4, 3.72, 3.87], "O49": [-0.02, 3.8, 7.86], "O53": [6.44, 6.31, 4.22], "O55": [4.65, 3.35, 6.82], "O63": [2.4, 5.87, 3.8], "O64": [4.31, 8.08, 3.56], "O65": [1.03, 0.6, 1.39], "O71": [2.89, 1.52, 3.2], "O88": [3.97, 6.36, 5.89], "O90": [1.16, 3.49, 1.55], "O97": [5.29, 1.32, 5.0], "O101": [1.92, 4.05, 6.02], "O103": [5.54, 1.66, 2.21], "Hf108": [3.72, 4.48, 5.53]}}, {"charge": "−1", "unpaired_electrons": 1, "carriers": "some trapped elsewhere in the film", "formation_energy_in_r2scan_ev": -0.04, "correction_included_in_hse06_ev": 0.12, "bonds_of_the_added_Hf": "O at 1.92, O at 1.94, O at 1.98, O at 1.99, O at 2.19 Å", "atoms_with_most_spin": [{"atom": "Ge33", "spin": 0.46, "from_the_added_atom_angstrom": 3.6, "bonds": "O at 1.78, O at 1.84, O at 1.86, O at 2.21 Å"}, {"atom": "O63", "spin": 0.15, "from_the_added_atom_angstrom": 2.2, "bonds": "Ge at 1.73, Hf at 2.19, Ge at 2.21 Å"}, {"atom": "O66", "spin": 0.14, "from_the_added_atom_angstrom": 4.1, "bonds": "Ge at 1.74, Ge at 1.86 Å"}], "other_minima": [{"uncorrected_energy_over_this_in_hse06_ev": 0.16, "unpaired_electrons": 1, "carriers": "some spread over the cell"}], "unpaired_electrons_tried_in_either_method": [1], "starts": {"HSE06": 3, "r²SCAN": 7}, "largest_force_ev_per_angstrom": 0.029, "relaxed_positions_of_atoms_that_moved_over_0.15_angstrom": {"Ge9": [2.11, 1.88, 1.68], "Ge14": [5.89, 2.45, 6.21], "Ge28": [6.62, 2.85, 1.39], "Ge29": [0.78, 5.04, 7.09], "Ge30": [4.61, 2.0, 3.53], "Ge33": [0.74, 6.53, 4.51], "Ge34": [3.61, 6.7, 2.72], "O36": [11.28, 7.48, 3.36], "O38": [1.97, 1.55, 7.71], "O39": [6.96, 9.08, 3.64], "O45": [10.2, 0.34, 1.85], "O46": [4.49, 3.7, 3.8], "O49": [-0.05, 3.73, 7.87], "O50": [7.83, 6.57, 1.67], "O55": [4.51, 3.35, 6.65], "O62": [8.03, 1.89, 1.01], "O63": [2.63, 5.7, 3.73], "O64": [4.31, 8.08, 3.55], "O65": [1.06, 0.54, 1.42], "O66": [-0.07, 6.23, 6.16], "O67": [5.18, 6.83, 8.31], "O71": [2.97, 1.48, 3.15], "O73": [10.47, 5.16, 1.69], "O74": [7.25, 9.74, 0.71], "O85": [1.55, 8.14, 4.84], "O88": [4.16, 6.28, 5.88], "O89": [6.39, 3.59, 9.22], "O90": [1.23, 3.41, 1.47], "O94": [5.78, 3.44, 0.02], "O97": [5.37, 1.31, 4.95], "O98": [4.97, 5.9, 1.89], "O99": [6.04, 8.82, 10.07], "O100": [9.46, 9.0, 2.09], "O101": [1.77, 4.19, 5.96], "O103": [5.6, 1.67, 2.15], "Hf108": [3.57, 4.53, 5.34]}}]}